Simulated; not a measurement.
{"formula": "CoPt2Te6", "space_group": "C2/m", "property": "orbital make-up of the electronic states", "method": {"name": "r²SCAN+rVV10, with Löwdin's projections of the states", "program": "our DFT code", "known_error": "In our tests on 61 crystals, our DFT code and VASP agreed within 0.05 eV on a centre and 1 point on a share nine times in ten, but another choice of orbitals often changes a share by 10 to 60% of itself, and typically moves a centre by 0.1 eV, or by 0.3 for an early metal's d and 0.7 for a metal's p."}, "notes": ["Our DFT code projects the states on free atoms' orbitals, made orthogonal by Löwdin's method, and our own script averages over energy, so counts and shares are approximate.", "A shell's centre is the mean energy of the middle 80% of its filled states, over all its element's atoms, and its marks are the means around their 10% and 90% points. Its count includes its share of the bonds, so a formally empty shell has one too.", "Energies are from the Fermi level, and states are counted down to −12 eV, or −17 for Te 5s and Te 5p. A shell may have gaps between its marks, so its centre is a mean and needn't be a level. Weight in a distant band can pull a mark far out, and the centre too.", "Densities of states are of both spins, and are converged to about 5%, except beside narrow peaks and in dips. Those at the Fermi level are averaged over about 0.1 eV, so beside a steep edge they take in its tail.", "The rest of the states lies in shells that aren't named, such as most elements' outer s, or in no orbital, as between the atoms. Most metals' empty p shells aren't projected on, so their neighbours' counts and shares take in part of that weight.", "These states are calculated without spin–orbit coupling, which would split Pt 5d and Te 5p."], "structure": {"cell": {"a": 12.038, "b": 3.913, "c": 10.829, "beta": 113.19}, "sites": [["Co", "2a", 0, 0, 0], ["Pt", "4i", 0.3362, 0, 0.6698], ["Te", "4i", -0.0007, 0, 0.7651], ["Te", "4i", 0.3279, 0, 0.4178], ["Te", "4i", 0.3499, 0, 0.9228]], "relaxed_in": "r²SCAN+rVV10", "starting_structure": "a calculated one from the Alexandria database"}, "values": {"filled_shells": {"Co 3d": {"electrons_per_atom": 8.0, "centre_eV": -1.58, "lower_mark_eV": -3.3, "upper_mark_eV": -0.7}, "Pt 5d": {"electrons_per_atom": 8.8, "centre_eV": -4.15, "lower_mark_eV": -5.8, "upper_mark_eV": -2.2}, "Te 5s": {"electrons_per_atom": 1.9, "centre_eV": -11.58, "lower_mark_eV": -12.9, "upper_mark_eV": -7.1}, "Te 5p": {"electrons_per_atom": 4.1, "centre_eV": -3.3, "lower_mark_eV": -5.9, "upper_mark_eV": -0.8}}, "states_at_the_fermi_level_per_eV_per_atom": 0.33, "mean_states_per_eV_per_atom_in_ranges_from_the_fermi_level": {"−1.5 to 0 eV": 0.82, "−0.3 to 0 eV": 0.39, "0 to 0.3 eV": 0.26, "0 to 1.5 eV": 0.43}, "shares_at_the_fermi_level_percent": {"Te 5p": 80, "Co 3d": 10, "Pt 5d": 5, "Te 5s": 1, "the rest": 3}, "states_at_the_fermi_level_per_eV_per_atom_of_its_element": {"Co 3d": 0.29, "Pt 5d": 0.078, "Te 5s": 0.004, "Te 5p": 0.39}}, "ground_state": {"method": "r²SCAN+rVV10", "program": "our DFT code", "energy_above_hull_meV_per_atom": 44, "magnetic_order": "none"}, "notes_on_the_results": {"notes": ["Within 1.5 eV of the Fermi level the density of states, per eV and atom and averaged over about 0.1 eV, is highest (1.41) at −1.05 eV. Within 1.5 eV of the Fermi level it is lowest (0.24) at +0.25 eV.", "The remaining notes are on the crystal's structure and ground state.", "The crystal lies 44 meV per atom above another structure of this formula, one built by analogy with a form of PdPt₂Te₆, in space group P-31m.", "Spin–orbit coupling takes the ground state's density of states at the Fermi level from 0.33 to 0.22 per eV per atom."]}, "run_times": {"this_property": ["Our DFT code, r²SCAN+rVV10 single point with density of states (9 atoms, 10×10×10 k-mesh, 18×18×18 k-mesh for the density of states): 2.7 min on 16 vCPUs (AMD EPYC)."]}}